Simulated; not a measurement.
{"formula": "TiNb3Mo4", "space_group": "Pmmm", "property": "relaxed structure and formation energy", "method": {"name": "r²SCAN", "program": "dft", "known_error": "On alloys and other crystals with few anions or none in our tests, it missed measured formation enthalpies by 0.05 eV per atom and volumes by 1.5% on average. Its competing phases and elements may have used any of our builds. Put on one zero, their energies agreed within 0.13 meV per atom in nine of ten, but about one magnetic run in fifty ended in another state."}, "notes": ["A learned potential took the relaxation's first steps, and DFT finished it. No distortion of lower symmetry was looked for, except any that an order of spins or orbitals brings, so the crystal may be unstable against one.", "The hull is built from a list of measured and predicted phases of these elements, in the same method. Most of those were relaxed by a learned potential and then loosely by DFT, which in a few left the potential's cell as it was.", "In our tests the cohesive energies of 22 transition metals missed by 0.4 eV per atom on average, and a compound carries its elements' errors in proportion.", "The states at the Fermi level are averaged over about 0.1 eV.", "A label such as Nb1 counts that element's sites, in the structure's order.", "The formation energy is relative to ω-Ti (lower in r²SCAN than its usual form), bcc Nb and bcc Mo.", "Our list of phases has no other structure of this formula, so none was compared."], "structure": {"cell": {"a": 3.205, "b": 4.536, "c": 9.036}, "sites": [["Ti", "1a", 0, 0, 0], ["Nb", "1c", 0, 0, 0.5], ["Nb", "2r", 0, 0.5, 0.2458], ["Mo", "1f", 0.5, 0.5, 0], ["Mo", "1h", 0.5, 0.5, 0.5], ["Mo", "2s", 0.5, 0, 0.2495]], "relaxed_in": "r²SCAN", "before_relaxation": {"source": "a calculated one from the Alexandria database", "space_group": "Pmmm", "cell": {"a": 3.22, "b": 4.558, "c": 9.075}, "sites": [["Ti", "1a", 0, 0, 0], ["Nb", "1c", 0, 0, 0.5], ["Nb", "2r", 0, 0.5, 0.2463], ["Mo", "1f", 0.5, 0.5, 0], ["Mo", "1h", 0.5, 0.5, 0.5], ["Mo", "2s", 0.5, 0, 0.2483]]}}, "values": {"formation_energy_eV_per_atom": -0.102, "energy_above_hull_meV_per_atom": 27, "cohesive_energy_eV_per_atom": 5.91, "band_gap_eV": 0.0, "states_at_fermi_level_per_eV_per_atom": 0.88, "unenhanced_sommerfeld_coefficient_mJ_per_K2_per_mol_of_atoms": 2.08, "density_g_per_cm3": 8.98, "volume_Å3_per_atom": 16.42, "magnetic_order": "none", "dimensions_of_bonding": 3, "is_polar": false, "nearest_neighbours_Å": {"Nb–Mo": 2.74, "Ti–Mo": 2.77}, "neighbours": {"Ti": "8 Mo (4 at 2.77 and 4 at 2.78 Å), 4 Nb at 3.17 Å and 2 Ti at 3.21 Å", "Nb1": "8 Mo (4 at 2.77 and 4 at 2.78 Å) and 6 Nb (2 at 3.21 and 4 at 3.23 Å)", "Nb2": "8 Mo (2 at 2.74, 4 at 2.78 and 2 at 2.80 Å), 2 Ti at 3.17 Å and 4 Nb (2 at 3.21 and 2 at 3.23 Å)", "Mo1": "4 Nb at 2.74 Å, 4 Ti at 2.78 Å and 6 Mo (4 at 3.20 and 2 at 3.21 Å)", "Mo2": "8 Nb (4 at 2.78 and 4 at 2.80 Å) and 6 Mo (4 at 3.20 and 2 at 3.21 Å)", "Mo3": "2 Ti at 2.77 Å, 6 Nb (2 at 2.77 and 4 at 2.78 Å) and 6 Mo (4 at 3.20 and 2 at 3.21 Å)"}, "lowest_mixture_of_other_formulas": [{"formula": "Nb5Mo4", "space_group": "P-3m1", "share_of_atoms": 0.643, "formation_energy_eV_per_atom": -0.125, "structure_is_by_analogy": true}, {"formula": "TiMo2", "space_group": "I4/mmm", "share_of_atoms": 0.268, "formation_energy_eV_per_atom": -0.147, "structure_is_from": "OQMD"}, {"formula": "Ti2NbMo2", "space_group": "R-3m", "share_of_atoms": 0.089, "formation_energy_eV_per_atom": -0.107, "structure_is_from": "OQMD"}], "energy_above_that_mixture_meV_per_atom": 27}, "notes_on_the_results": {"notes": ["The relaxed crystal is itself among the listed phases, one from Alexandria.", "No lower state came from starting with parallel or opposed spins."]}, "run_times": {"relaxation_and_ground_state": ["The learned potential PET-MAD, first guess at the structure, which DFT may not use (8 atoms): 9 s on 4 vCPUs (Intel Xeon).", "r²SCAN single point, 18 runs (8 atoms): from 7 s (240 k-points, light settings) to 22 s (240 k-points, spin-polarised, light settings) on 4 vCPUs (AMD EPYC), summing to 4.6 min.", "r²SCAN single point, 5 runs (16 atoms, spin-polarised, light settings): from 10 s to 13 s (both of those: 112 k-points) on 16 vCPUs (AMD EPYC), summing to 60 s.", "r²SCAN relaxation, 2 runs (8 atoms, 5 steps): 9 s (288 k-points) and 12 s (640 k-points) on 16 vCPUs (AMD EPYC).", "r²SCAN single point with band energies (8 atoms, 324 k-points, bands at 294 k-points): 9 s on 16 vCPUs (AMD EPYC).", "Together these used 43 vCPU-minutes."]}}